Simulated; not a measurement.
{"formula": "ZrMnZn11", "space_group": "C2/m", "property": "magnetic moments under pressure", "method": {"name": "r²SCAN, from cells of slightly less and more volume with the shape and atoms relaxed, at 0 K", "program": "dft", "known_error": "In our tests of r²SCAN on three strongly magnetic metals, the net moment's fall with pressure was within 12% of the measured one in two of them, but three times too small in YFe₂, and in 29 crystals whose d ln m/d ln V was 1 or more, another meta-GGA found no magnetic order in half, and typically differed by a factor of two in the rest."}, "notes": ["The remaining notes are on the crystal's structure and ground state.", "r²SCAN can give a metal moments that are too large, or that the real one lacks, and can choose the wrong order."], "values": {"log_moment_slope_with_log_volume": 0.57, "hydrostatic_bulk_modulus_GPa": 103}, "structure": {"cell": {"a": 5.15, "b": 12.174, "c": 6.587, "beta": 112.35}, "sites": [["Zr", "2a", 0, 0, 0], ["Mn", "2c", 0, 0, 0.5], ["Zn", "2d", 0, 0.5, 0.5], ["Zn", "4e", 0.25, 0.25, 0], ["Zn", "8j", 0.1067, 0.3932, 0.2127], ["Zn", "8j", 0.1674, 0.1744, 0.3506]], "relaxed_in": "r²SCAN", "starting_structure": "a calculated one from the Alexandria database"}, "ground_state": {"method": "r²SCAN", "program": "dft", "energy_above_hull_meV_per_atom": 23, "magnetic_order": "antiferromagnetic"}, "notes_on_the_results": {"notes": ["With 2% less and more volume (steps of 0.02 in ln V), and the shape and atoms relaxed, in the same magnetic order, the pressure changes by +2.16 and −1.96 GPa, which is a bulk modulus of 103 GPa. Each 1% of volume changes a by 0.44%, b by 0.27% and c by 0.31%, and the angles too.", "The integral of the spin density's size, which is 0.35 μB per atom, changes by −1.17% when squeezed and by +1.12% when stretched, so d ln m/d ln V is 0.57."]}, "run_times": {"this_property": ["r²SCAN relaxation in a fixed cell, 9 runs (26 atoms, 224 k-points, spin-polarised): from 94 s (1 step) to 6.0 min (3 steps) on 16 vCPUs, summing to 33 min."]}}